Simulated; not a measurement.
{"formula": "SrGe2As2", "space_group": "P4_2mc", "property": "electric field gradients and quadrupole couplings", "method": {"name": "r²SCAN+rVV10", "program": "dft", "known_error": "In our tests on 74 crystals, 83 quadrupole couplings of various elements lay typically 10% from the measured ones, and within 25% four times in five, though small ones can be far off."}, "notes": ["The gradients are for atoms at rest. Vzz is the tensor's principal value of largest size. A coupling is the size of eQVzz/h, for the isotope's tabulated quadrupole moment Q (Stone, IAEA, INDC(NDS)-0833, 2021). A site's number counts its element's sites in the structure's order."], "caution": "Some of these results are doubtful; see the notes after them.", "values": {"sites": {"Sr1": {"Vzz_1e21_V_per_m2": 1.11, "asymmetry": 0.28, "isotope": "87Sr", "quadrupole_coupling_size_MHz": 8.2, "highest_NQR_line_MHz": 1.36}, "Sr2": {"Vzz_1e21_V_per_m2": 1.26, "asymmetry": 0.81, "isotope": "87Sr", "quadrupole_coupling_size_MHz": 9.31, "highest_NQR_line_MHz": 1.47}, "Ge1": {"Vzz_1e21_V_per_m2": -3.52, "asymmetry": 0.32, "isotope": "73Ge", "quadrupole_coupling_size_MHz": 16.7, "highest_NQR_line_MHz": 2.76}, "Ge2": {"Vzz_1e21_V_per_m2": 3.18, "asymmetry": 0.79, "isotope": "73Ge", "quadrupole_coupling_size_MHz": 15.1, "highest_NQR_line_MHz": 2.38}, "As": {"Vzz_1e21_V_per_m2": -19.4, "asymmetry": 0.45, "Vzz_axis": "at 86° to its shortest bond (to Ge)", "isotope": "75As", "quadrupole_coupling_size_MHz": 146, "highest_NQR_line_MHz": 75.5}}}, "structure": {"cell": {"a": 7.699, "c": 8.442}, "sites": [["Sr", "2a", 0, 0, 0], ["Sr", "2c", 0, 0.5, 0.0228], ["Ge", "4e", 0.1624, 0.5, 0.6095], ["Ge", "4e", 0.3331, 0.5, 0.365], ["As", "8f", 0.2264, 0.239, 0.7567]], "relaxed_in": "r²SCAN+rVV10", "starting_structure": "a guess, made by putting other elements into another crystal's structure, and relaxing or resizing it with learned potentials"}, "ground_state": {"method": "r²SCAN+rVV10", "program": "dft", "energy_above_hull_meV_per_atom": 28, "magnetic_order": "none"}, "notes_on_the_results": {"notes": ["By Löwdin's projections, As's p orbital along the axis of Vzz holds 1.50 electrons, and the two across it 1.11 each on average. These counts move charge from anions to cations, so they compare only between sites with like neighbours, and to about 0.03 electron. In our tests such counts followed large changes of a gradient, but not always those of about 10%.", "Where the asymmetry is near 1, Vzz's sign and axis say little.", "The remaining notes are on the crystal's structure and ground state.", "In r²SCAN+rVV10, a gap as narrow as this crystal's is often half the real one, or less."]}, "run_times": {"this_property": ["r²SCAN+rVV10 single point with electric field gradients (20 atoms, 5×5×5 k-mesh): 19 s on 16 vCPUs (AMD EPYC).", "r²SCAN+rVV10 single point (20 atoms, 5×5×5 k-mesh): 27 s on 16 vCPUs (AMD EPYC).", "Together these used 12 vCPU-minutes."]}}